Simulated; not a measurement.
{"formula": "BaLa2MnS5", "space_group": "I4/mcm", "property": "orbital make-up of the electronic states", "method": {"name": "r²SCAN, with Löwdin's projections of the states", "program": "our DFT code", "known_error": "In our tests on 61 crystals, our DFT code and VASP agreed within 0.05 eV on a centre and 1 point on a share nine times in ten, but another choice of orbitals often changes a share by 10 to 60% of itself, and typically moves a centre by 0.1 eV, or by 0.3 for an early metal's d and 0.7 for a metal's p."}, "notes": ["Our DFT code projects the states on free atoms' orbitals, made orthogonal by Löwdin's method, and our own script averages over energy, so counts and shares are approximate.", "A shell's centre is the mean energy of the middle 80% of its filled states, over all its element's atoms, and its marks are the means around their 10% and 90% points. Its count includes its share of the bonds, so a formally empty shell has one too.", "Energies are from the valence-band top, and states are counted down to −12 eV, or −17 for Ba 5p, La 5d and S 3p. A shell may have gaps between its marks, so its centre is a mean and needn't be a level. Weight in a distant band can pull a mark far out, and the centre too.", "The shares of the highest filled and the lowest empty state are means over any states that are degenerate with them. Those within 0.3 eV can differ, since a flatter band nearby can outweigh that state.", "The rest of the states lies in shells that aren't named, such as most elements' outer s, or in no orbital, as between the atoms. Most metals' empty p shells aren't projected on, so their neighbours' counts and shares take in part of that weight.", "The empty d shell of Ba is projected on for the shares, and not for the counts.", "The d shells of Ba and La are wide enough to take in part of the neighbours' states, so their weight in the filled states can be too high.", "The f shell of La is empty in the free atom, so its count is mixed in from other states, and its weight in the filled states depends much on the projection.", "r²SCAN puts the empty f levels of La too low, so their share of the lowest empty states can be too high.", "These states are calculated without spin–orbit coupling, which would split Ba 5p.", "The remaining notes are on the crystal's structure and ground state.", "r²SCAN can choose the wrong magnetic order, or give one to a crystal that really has none."], "caution": "The crystal's structure or ground state is in some doubt; see the notes after the results.", "structure": {"cell": {"a": 8.023, "c": 13.817}, "sites": [["Ba", "4a", 0, 0, 0.25], ["La", "8h", 0.1627, 0.6627, 0], ["Mn", "4b", 0, 0.5, 0.25], ["S", "4c", 0, 0, 0], ["S", "16l", 0.1514, 0.6514, 0.3646]], "relaxed_in": "r²SCAN", "starting_structure": "a measured one from the Crystallography Open Database"}, "values": {"filled_shells": {"Ba 5p": {"electrons_per_atom": 6.0, "centre_eV": -12.73, "lower_mark_eV": -13.1, "upper_mark_eV": -11.8}, "La 5d": {"electrons_per_atom": 1.8, "centre_eV": null, "lower_mark_eV": null, "upper_mark_eV": -1.2}, "La 4f": {"electrons_per_atom": 0.2, "centre_eV": -1.72, "lower_mark_eV": -4.3, "upper_mark_eV": -0.5}, "Mn 3d": {"electrons_per_atom": 5.4, "centre_eV": -2.51, "lower_mark_eV": -3.9, "upper_mark_eV": -0.4}, "S 3p": {"electrons_per_atom": 4.9, "centre_eV": -2.35, "lower_mark_eV": -3.9, "upper_mark_eV": -0.8}}, "shares_within_0.3_eV_of_the_valence_band_top_percent": {"S 3p": 58, "Mn 3d": 29, "La 5d": 5, "La 4f": 2, "Ba 5d": 2, "the rest": 4}, "shares_within_0.3_eV_of_the_conduction_band_bottom_percent": {"La 5d": 69, "La 4f": 10, "Mn 3d": 6, "Ba 5d": 5, "S 3p": 3, "the rest": 7}, "shares_of_the_highest_filled_state_percent": {"S 3p": 63, "Mn 3d": 25, "La 5d": 5, "Ba 5d": 2, "La 4f": 2, "the rest": 3}, "shares_of_the_lowest_empty_state_percent": {"La 5d": 72, "La 4f": 7, "Ba 5d": 6, "Mn 3d": 6, "S 3p": 1, "the rest": 8}}, "ground_state": {"method": "r²SCAN", "program": "our DFT code", "energy_above_hull_meV_per_atom": 0, "magnetic_order": "antiferromagnetic"}, "notes_on_the_results": {"notes": ["Part of La 5d lies far down, among the s bands, which pull its lower mark down to −12.0 eV, and can pull its centre too, which comes out at −3.82 eV, so neither is given as a value.", "The highest energy at which Ba 5p holds most of the states is −12.63 eV, with no empty range between that and the next filled states.", "The remaining notes are on the crystal's structure and ground state.", "Without a U, the gap in r²SCAN of a compound with moments on an open d shell can be several times too narrow."]}, "run_times": {"this_property": ["Our DFT code, r²SCAN single point with density of states, 2 runs (18 atoms, 4×4×4 k-mesh, 8×8×8 k-mesh for the density of states, spin-polarised): 59 s to 2.6 min each on 16 vCPUs.", "Of these, the runs added for the analysis of the shells used 16 vCPU-minutes.", "Of these, the runs added for the analysis of the band edges used 41 vCPU-minutes."]}}